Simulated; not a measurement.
{"material": "amorphous SiO₂/largely crystalline HfO₂ with an oxide layer of 75% Sn and 25% Ag", "family": "dipole layers between amorphous silica and largely crystalline hafnia", "design": {"dopant": "Sn", "codopant": "Ag", "share": 25}, "added_cations_1e14_per_cm2": {"Ag": 1.81, "Sn": 5.44}, "method": "Learned potentials made this structure. NEP89 quenched the two films, and PET-MAD relaxed them, and then, with every mass set to 25 u, melted the middle of the stack at 5000 K, held it at 3200 K for 4.5 ps, cooled it to 1400 K in 9 ps and then to 100 K, and relaxed it. r²SCAN at 500 eV (PAW, Γ point, dipole correction) then relaxed it for up to 12 steps, towards 0.12 eV/Å. Atoms tagged 0 stayed where the potentials put them, and those tagged 2 moved as one body. The undoped stacks' and crystalline oxides' values were calculated beforehand in the DFT code, with the same PAW files. A threshold shift is the vacuum step of a blank, which is the same stack with a layer of HfO₂, less this stack's.", "check_against_measurements": "This method missed its check: for six elements, differences between mean shifts were 0.32 V off, where 0.25 was allowed and predicting no change gives 0.44. That supports a large change's direction, and not its size. The other quantities are unchecked. No measured shift was compared for Ag. No measured shift was compared for Sn.", "limits": "There is no silicon channel, gate metal or fixed charge, and the layer was put at the interface by hand. The potentials have no explicit long-range electrostatics. PET-MAD's energies favour large dipoles more than r²SCAN's do, so it probably exaggerates differences between layers. The slab's free faces can set its gap. The melt's height is fixed by an assumed volume for each oxide, which the added thickness mostly repeats.", "note": "This is one small glass. Its step scatters from glass to glass by 0.6 to 1.2 V, depending on the layer, so only the mean of many is a prediction. A state's shares are as the DFT code divides it among the atoms, and another division would give other shares.", "zero_of_the_shifts": "The blank only adds HfO₂ to HfO₂, which should shift nothing, yet its vacuum step lies 0.26 ± 0.05 V from that of the stack with no layer, for an unknown cause. So the zero of these shifts is unsure by about that much, and those from the blank were mostly more negative than the measured ones. This layer's mean shift is negative from the blank and positive from the stack with no layer, so the calculation doesn't show which way it moves a threshold.", "threshold_shift_of_all_cells_V": {"mean": -0.268, "standard_error": 0.071, "cells": 116, "mean_from_the_stack_with_no_layer": 0.018}, "r2SCAN": {"vacuum_step_hafnia_less_silica_eV": -1.994, "slab_gap_eV": 1.452, "highest_filled_state_shares": {"Si": 0.03, "O": 0.49, "Hf": 0.0, "Ag": 0.48, "Sn": 0.0}, "lowest_empty_state_shares": {"Si": 0.02, "O": 0.54, "Hf": 0.04, "Ag": 0.1, "Sn": 0.3}, "threshold_shift_V": -0.027, "largest_force_left_eV_per_angstrom": 0.101, "dopants": {"Ag": {"effective_coordination_number": 3.79, "oxygen_bond_angstrom": 2.421, "share_of_its_oxygens_on_Si": 0.67, "share_of_its_oxygens_on_Hf": 0.22}, "Sn": {"effective_coordination_number": 4.34, "oxygen_bond_angstrom": 1.996, "share_of_its_oxygens_on_Si": 0.5, "share_of_its_oxygens_on_Hf": 0.45}}, "Si_O_Si_bridges": 40, "oxygens_on_one_Si": 16, "O_O_bonds": 0}, "structure_from_the_learned_potentials": {"cell_angstrom": [10.5, 10.5, 29.0], "elements": "Si O O Si O O Si O O O O O O O O O O O Si Si O Si O O O O Si Si O O Si O O Si Si O Si O Si Si O O O O Si Si O O O O O O O Si Si O O O Si Si Si O O Si O O O Si O O O Si O Hf Hf O Hf O O O Hf O O Hf O O O O O O Hf Hf Hf O O O O Hf O Hf Hf O O Hf Hf O O Hf O Hf Hf O Hf O Hf O Hf O O O O O Hf O O Hf O O O Hf O O O O O O O O O O O Hf O Hf O O O O Ag O O Ag Sn Sn O O Sn O Sn O Sn O O O Sn", "tags": "110110010111001001101111011001000100010100000111100100100011011010001010111222122112212221121211222211121221122221121111221122121121211221221112111111111111111111111", "positions_angstrom": [[9.31, 8.271, 17.244], [3.742, 6.903, 9.663], [6.627, 9.704, 5.41], [8.842, 1.108, 10.638], [8.233, 2.522, 11.265], [6.718, 4.893, 7.604], [4.509, 2.993, 8.317], [5.887, 2.916, 9.172], [7.6, 8.615, 7.702], [9.414, 0.332, 11.974], [2.877, 5.468, 15.375], [4.072, 9.615, 9.83], [5.556, 5.339, 5.267], [1.045, 4.351, 5.928], [8.879, 9.216, 18.491], [8.348, 3.036, 8.267], [1.243, 9.675, 5.541], [7.494, 4.789, 10.113], [0.252, 5.426, 11.225], [0.204, 8.68, 6.318], [8.803, 8.83, 15.832], [3.213, 1.893, 15.877], [7.789, 0.522, 20.248], [0.402, 6.69, 10.125], [4.457, 6.346, 7.387], [7.817, 0.039, 9.86], [4.672, 8.117, 10.259], [7.862, 9.688, 6.487], [9.864, 2.401, 6.231], [0.445, 4.023, 10.488], [4.021, 10.445, 8.427], [7.293, 3.114, 5.819], [2.915, 6.08, 5.294], [0.865, 2.599, 9.82], [3.371, 5.82, 8.449], [4.822, 3.277, 6.738], [7.117, 3.914, 8.848], [8.908, 8.173, 9.801], [1.555, 5.878, 6.183], [8.018, 4.173, 11.514], [3.652, 4.265, 8.867], [3.831, 10.454, 5.306], [1.917, 5.953, 7.765], [3.85, 1.557, 8.516], [6.113, 4.17, 6.266], [0.037, 9.644, 12.1], [6.25, 8.242, 9.868], [1.278, 5.568, 12.481], [4.647, 7.966, 11.869], [1.891, 1.73, 6.16], [5.171, 9.845, 7.445], [1.24, 10.13, 13.069], [8.015, 0.734, 6.976], [0.844, 2.901, 6.664], [5.115, 8.523, 13.319], [9.223, 9.119, 5.809], [2.683, 10.059, 7.591], [0.941, 3.118, 8.278], [0.004, 8.2, 9.514], [7.593, 8.962, 9.311], [2.395, 0.167, 6.105], [2.09, 1.998, 10.58], [9.778, 8.389, 12.802], [8.362, 2.306, 6.797], [0.623, 9.241, 10.624], [4.749, 7.971, 5.388], [0.517, 7.113, 5.926], [4.431, 6.442, 5.772], [6.929, 4.275, 12.67], [0.293, 8.938, 7.925], [10.1, 1.524, 9.746], [5.069, 9.499, 5.846], [3.547, 7.929, 17.071], [3.872, 3.329, 18.374], [8.724, 2.069, 19.449], [3.66, 9.175, 21.914], [4.778, 7.426, 22.202], [6.143, 0.423, 23.675], [2.106, 7.711, 19.644], [3.659, 5.68, 21.914], [4.775, 0.425, 22.2], [2.301, 2.886, 16.861], [8.471, 3.792, 16.337], [7.441, 9.169, 23.303], [3.66, 2.177, 21.912], [10.022, 7.468, 20.207], [8.911, 5.672, 21.914], [6.187, 2.169, 21.716], [8.585, 0.419, 23.725], [1.519, 7.828, 15.192], [7.221, 9.188, 19.788], [2.192, 9.173, 23.307], [2.555, 5.713, 19.851], [3.336, 3.927, 23.726], [2.497, 0.454, 15.815], [0.004, 2.238, 18.096], [8.585, 3.918, 23.724], [4.775, 3.928, 22.2], [8.59, 7.421, 23.731], [7.438, 2.168, 23.301], [1.55, 1.813, 19.593], [6.572, 2.254, 14.611], [0.646, 3.135, 14.502], [2.19, 2.175, 23.302], [1.579, 6.557, 16.848], [0.894, 3.926, 23.676], [8.912, 9.169, 21.913], [0.506, 9.097, 19.491], [6.192, 6.457, 17.348], [10.029, 7.421, 22.206], [10.025, 3.92, 22.201], [0.941, 9.164, 21.723], [7.44, 5.67, 23.303], [10.348, 0.571, 20.059], [3.701, 8.778, 18.854], [3.342, 7.428, 23.733], [4.537, 6.357, 16.093], [7.466, 7.105, 19.8], [2.121, 3.734, 19.604], [8.894, 6.68, 17.499], [6.188, 9.167, 21.719], [6.148, 7.421, 23.676], [9.355, 5.699, 19.483], [4.563, 4.372, 20.079], [6.144, 3.924, 23.674], [2.19, 5.676, 23.306], [5.516, 9.568, 18.951], [0.937, 2.169, 21.718], [9.902, 3.796, 20.17], [6.591, 2.652, 16.611], [6.188, 5.671, 21.718], [3.518, 1.665, 19.294], [0.938, 5.669, 21.72], [0.295, 5.323, 16.08], [3.3, 5.511, 17.922], [3.336, 0.427, 23.725], [8.91, 2.168, 21.91], [7.703, 1.656, 17.823], [0.898, 7.42, 23.681], [0.894, 0.425, 23.676], [0.431, 8.287, 17.524], [6.104, 5.625, 19.351], [4.557, 7.157, 19.985], [10.026, 0.42, 22.201], [3.941, 4.52, 12.799], [4.946, 7.45, 14.523], [5.742, 3.938, 17.912], [9.254, 5.162, 11.89], [8.885, 2.659, 13.852], [3.49, 2.632, 14.449], [5.829, 4.752, 15.427], [3.168, 0.701, 11.842], [2.311, 9.442, 14.582], [5.402, 3.635, 13.746], [6.674, 9.011, 13.296], [4.052, 9.748, 13.629], [8.304, 8.204, 14.02], [0.758, 5.724, 18.653], [2.196, 4.37, 13.783], [8.047, 6.354, 14.462], [0.233, 3.409, 16.473], [7.752, 4.471, 19.256], [4.611, 1.949, 16.735], [2.14, 10.182, 19.047], [7.691, 5.621, 16.209]]}, "structure_after_r2SCAN": {"cell_angstrom": [10.5, 10.5, 29.0], "elements": "Si O O Si O O Si O O O O O O O O O O O Si Si O Si O O O O Si Si O O Si O O Si Si O Si O Si Si O O O O Si Si O O O O O O O Si Si O O O Si Si Si O O Si O O O Si O O O Si O Hf Hf O Hf O O O Hf O O Hf O O O O O O Hf Hf Hf O O O O Hf O Hf Hf O O Hf Hf O O Hf O Hf Hf O Hf O Hf O Hf O O O O O Hf O O Hf O O O Hf O O O O O O O O O O O Hf O Hf O O O O Ag O O Ag Sn Sn O O Sn O Sn O Sn O O O Sn", "tags": "110110010111001001101111011001000100010100000111100100100011011010001010111222122112212221121211222211121221122221121111221122121121211221221112111111111111111111111", "positions_angstrom": [[9.062, 8.446, 16.97], [3.715, 6.913, 9.646], [6.627, 9.704, 5.41], [8.744, 1.169, 10.578], [8.172, 2.597, 11.21], [6.718, 4.893, 7.604], [4.509, 2.993, 8.317], [5.884, 2.924, 9.181], [7.6, 8.615, 7.702], [9.256, 0.356, 11.915], [2.667, 5.517, 15.119], [4.038, 9.631, 9.825], [5.556, 5.339, 5.267], [1.045, 4.351, 5.928], [8.629, 9.397, 18.213], [8.348, 3.036, 8.267], [1.243, 9.675, 5.541], [7.471, 4.859, 10.065], [0.102, 5.51, 11.117], [0.204, 8.68, 6.318], [8.568, 9.044, 15.57], [2.945, 1.992, 15.7], [7.508, 0.717, 19.985], [0.31, 6.759, 10.036], [4.457, 6.346, 7.387], [7.703, 0.126, 9.791], [4.63, 8.133, 10.231], [7.862, 9.688, 6.487], [9.864, 2.401, 6.231], [0.112, 4.11, 10.337], [4.021, 10.445, 8.427], [7.293, 3.114, 5.819], [2.915, 6.08, 5.294], [0.739, 2.698, 9.828], [3.371, 5.82, 8.449], [4.822, 3.277, 6.738], [7.117, 3.914, 8.848], [8.869, 8.311, 9.825], [1.555, 5.878, 6.183], [7.975, 4.26, 11.473], [3.652, 4.265, 8.867], [3.831, 10.454, 5.306], [1.917, 5.953, 7.765], [3.85, 1.557, 8.516], [6.113, 4.17, 6.266], [-0.07, 9.713, 12.015], [6.213, 8.278, 9.863], [1.218, 5.595, 12.284], [4.551, 7.978, 11.829], [1.891, 1.73, 6.16], [5.171, 9.845, 7.445], [1.062, 10.268, 13.016], [8.015, 0.734, 6.976], [0.844, 2.901, 6.664], [4.976, 8.658, 13.227], [9.223, 9.119, 5.809], [2.683, 10.059, 7.591], [0.941, 3.118, 8.278], [-0.046, 8.278, 9.482], [7.535, 9.024, 9.295], [2.395, 0.167, 6.105], [1.956, 2.295, 10.737], [9.683, 8.414, 12.649], [8.362, 2.306, 6.797], [0.598, 9.323, 10.576], [4.749, 7.971, 5.388], [0.517, 7.113, 5.926], [4.431, 6.442, 5.772], [6.858, 4.329, 12.599], [0.293, 8.938, 7.925], [10.062, 1.529, 9.745], [5.069, 9.499, 5.846], [3.276, 8.081, 16.783], [3.606, 3.482, 18.142], [8.429, 2.286, 19.195], [3.377, 9.381, 21.624], [4.494, 7.633, 21.913], [5.859, 0.63, 23.386], [1.841, 7.904, 19.363], [3.376, 5.887, 21.625], [4.492, 0.632, 21.91], [2.014, 2.984, 16.664], [8.212, 3.95, 16.097], [7.158, 9.376, 23.014], [3.377, 2.384, 21.623], [9.753, 7.664, 19.92], [8.627, 5.879, 21.625], [5.904, 2.376, 21.427], [8.302, 0.626, 23.436], [1.292, 7.897, 14.914], [6.955, 9.389, 19.507], [1.909, 9.38, 23.018], [2.284, 5.907, 19.589], [3.053, 4.134, 23.437], [2.29, 0.526, 15.697], [-0.313, 2.411, 17.824], [8.302, 4.124, 23.435], [4.492, 4.135, 21.911], [8.307, 7.628, 23.442], [7.154, 2.375, 23.012], [1.257, 2.011, 19.309], [6.304, 2.278, 14.409], [0.414, 3.178, 14.284], [1.906, 2.382, 23.013], [1.317, 6.681, 16.569], [0.61, 4.132, 23.387], [8.629, 9.376, 21.624], [0.237, 9.292, 19.195], [5.96, 6.598, 17.095], [9.746, 7.628, 21.916], [9.742, 4.127, 21.912], [0.658, 9.371, 21.434], [7.157, 5.877, 23.014], [10.069, 0.766, 19.784], [3.424, 8.965, 18.549], [3.058, 7.634, 23.444], [4.288, 6.433, 15.897], [7.195, 7.303, 19.515], [1.855, 3.918, 19.331], [8.63, 6.858, 17.209], [5.905, 9.374, 21.43], [5.865, 7.628, 23.387], [9.089, 5.898, 19.197], [4.292, 4.563, 19.814], [5.86, 4.131, 23.385], [1.906, 5.883, 23.017], [5.246, 9.739, 18.67], [0.654, 2.376, 21.429], [9.657, 3.992, 19.885], [6.31, 2.814, 16.375], [5.905, 5.878, 21.429], [3.25, 1.832, 19.092], [0.655, 5.876, 21.431], [0.032, 5.449, 15.812], [3.037, 5.687, 17.662], [3.053, 0.634, 23.436], [8.626, 2.375, 21.621], [7.422, 1.836, 17.582], [0.615, 7.627, 23.392], [0.611, 0.632, 23.386], [0.18, 8.438, 17.238], [5.843, 5.81, 19.089], [4.273, 7.341, 19.699], [9.743, 0.626, 21.912], [3.795, 4.532, 12.551], [4.823, 7.594, 14.428], [5.461, 4.121, 17.654], [9.152, 5.3, 11.89], [8.652, 2.513, 13.742], [3.217, 2.682, 14.252], [5.613, 4.834, 15.185], [3.048, 0.848, 11.805], [2.161, 9.518, 14.463], [5.242, 3.694, 13.502], [6.501, 9.233, 13.163], [3.881, 9.855, 13.5], [8.137, 8.361, 13.775], [0.49, 5.911, 18.392], [2.047, 4.349, 13.557], [7.773, 6.528, 14.191], [-0.064, 3.545, 16.198], [7.478, 4.638, 19.034], [4.347, 2.1, 16.535], [1.857, 10.37, 18.726], [7.433, 5.774, 15.918]]}, "run_times": ["melt and quench of 2 cells with the learned potential PET-MAD, 64 runs (165 atoms): 2,189 to 5,012 s each on 4 vCPUs (AMD EPYC, Intel Xeon).", "r²SCAN relaxation, 127 runs (165 atoms): 136 to 1,533 s each on 16 vCPUs (AMD EPYC, Intel Xeon).", "HSE06 single point, 4 runs (165 atoms): 758 to 1,166 s each on 16 vCPUs (Intel Xeon)."]}